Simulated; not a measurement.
{"formula": "Y6MgNi2", "space_group": "Immm", "property": "relaxed structure and formation energy", "method": {"name": "r²SCAN", "program": "dft", "known_error": "On alloys and other crystals with few anions or none in our tests, it missed measured formation enthalpies by 0.05 eV per atom and volumes by 1.5% on average. Its competing phases and elements may have used any of our builds. Put on one zero, their energies agreed within 0.13 meV per atom in nine of ten, but about one magnetic run in fifty ended in another state."}, "notes": ["A learned potential took the relaxation's first steps, and DFT finished it. No distortion of lower symmetry was looked for, except any that an order of spins or orbitals brings, so the crystal may be unstable against one.", "The hull is built from a list of measured and predicted phases of these elements, in the same method. Most of those were relaxed by a learned potential and then loosely by DFT, which in a few left the potential's cell as it was.", "In our tests the cohesive energies of 22 transition metals missed by 0.4 eV per atom on average, and a compound carries its elements' errors in proportion.", "The states at the Fermi level are averaged over about 0.1 eV.", "A label such as Y1 counts that element's sites, in the structure's order.", "The formation energy is relative to hcp Y (ferromagnetic in r²SCAN, unlike the real metal; the moments lower that metal by about 40 meV per Y atom), hcp Mg and ferromagnetic fcc Ni.", "Our list of phases has no other structure of this formula, so none was compared."], "structure": {"cell": {"a": 9.448, "b": 9.772, "c": 10.106}, "sites": [["Y", "8l", 0, 0.2021, 0.2334], ["Y", "8m", 0.309, 0, 0.3225], ["Y", "8n", 0.2885, 0.1824, 0], ["Mg", "2a", 0, 0, 0], ["Mg", "2c", 0.5, 0.5, 0], ["Ni", "4g", 0, 0.3454, 0], ["Ni", "4j", 0.5, 0, 0.1168]], "relaxed_in": "r²SCAN", "before_relaxation": {"source": "a calculated one from the Alexandria database", "space_group": "Immm", "cell": {"a": 9.4, "b": 9.719, "c": 10.217}, "sites": [["Y", "8l", 0, 0.2006, 0.2343], ["Y", "8m", 0.3082, 0, 0.3212], ["Y", "8n", 0.2893, 0.1834, 0], ["Mg", "2a", 0, 0, 0], ["Mg", "2c", 0.5, 0.5, 0], ["Ni", "4g", 0, 0.3452, 0], ["Ni", "4j", 0.5, 0, 0.1189]]}}, "values": {"formation_energy_eV_per_atom": -0.192, "energy_above_hull_meV_per_atom": 15, "cohesive_energy_eV_per_atom": 4.16, "band_gap_eV": 0.0, "states_at_fermi_level_per_eV_per_atom": 1.07, "unenhanced_sommerfeld_coefficient_mJ_per_K2_per_mol_of_atoms": 2.52, "density_g_per_cm3": 4.81, "volume_Å3_per_atom": 25.92, "magnetic_order": "none", "dimensions_of_bonding": 3, "is_polar": false, "nearest_neighbours_Å": {"Ni–Ni": 2.36, "Y–Ni": 2.74, "Y–Mg": 3.08}, "neighbours": {"Y1": "2 Ni at 2.74 and 3.28 Å, 2 Mg at 3.08 and 3.34 Å and 8 Y at 3.47 to 3.64 Å", "Y2": "3 Ni (1 at 2.75 and 2 at 2.96 Å), 1 Mg at 3.43 Å and 10 Y at 3.47 to 3.72 Å", "Y3": "3 Ni (2 at 2.93 and 1 at 3.16 Å), 2 Mg at 3.26 and 3.69 Å and 9 Y at 3.54 to 3.72 Å", "Mg1": "8 Y (4 at 3.08 and 4 at 3.26 Å) and 2 Ni at 3.38 Å", "Mg2": "12 Y (4 at 3.34, 4 at 3.43 and 4 at 3.69 Å) [icosahedron]", "Ni1": "8 Y (2 at 2.74, 4 at 2.96 and 2 at 3.16 Å), 1 Ni at 3.02 Å and 1 Mg at 3.38 Å", "Ni2": "1 Ni at 2.36 Å and 8 Y (2 at 2.75, 4 at 2.93 and 2 at 3.28 Å)"}, "lowest_mixture_of_other_formulas": [{"formula": "Y4MgNi", "space_group": "F-43m", "share_of_atoms": 0.667, "formation_energy_eV_per_atom": -0.179, "structure_is_from": "the Materials Project"}, {"formula": "Y3Ni", "space_group": "Pnma", "share_of_atoms": 0.222, "formation_energy_eV_per_atom": -0.206, "structure_is_from": "the Materials Project"}, {"formula": "YNi", "space_group": "Pnma", "share_of_atoms": 0.111, "formation_energy_eV_per_atom": -0.374, "structure_is_from": "the Materials Project"}], "energy_above_that_mixture_meV_per_atom": 15}, "notes_on_the_results": {"notes": ["The relaxed crystal is itself among the listed phases, one from Alexandria.", "No lower state came from starting with parallel or opposed spins. The first, coarse run had moments, which died in the relaxation."]}, "run_times": {"relaxation_and_ground_state": ["The learned potential PET-OMat, first guess at the structure, which DFT may not use (18 atoms): 20 s on 4 vCPUs (AMD EPYC).", "r²SCAN single point, 2 runs (18 atoms): 34 s (3×3×3 k-mesh, spin-polarised) and 60 s (192 k-points) on 4 vCPUs.", "r²SCAN relaxation, 2 runs (18 atoms, 96 k-points, spin-polarised): 3.3 min (8 steps) and 6.9 min (10 steps) on 4 vCPUs.", "r²SCAN single point, 11 runs (18 atoms, 96 k-points, spin-polarised, light settings): 20 to 87 s each on 16 vCPUs (AMD EPYC), summing to 6.0 min.", "r²SCAN single point (18 atoms, 96 k-points, light settings): 31 s on 4 vCPUs (AMD EPYC).", "r²SCAN single point with band energies (18 atoms, 96 k-points, bands at 107 k-points): 73 s on 4 vCPUs (Intel Xeon 6975P-C).", "Together these used 2.5 vCPU-hours."]}}